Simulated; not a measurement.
{"formula": "MnSnTe2", "space_group": "R-3m", "property": "lattice thermal conductivity", "of": {"temperature_K": 300}, "method": {"name": "the phonons' Boltzmann equation with three-phonon, four-phonon and isotope scattering but none by electrons or spins, and wave-like tunnelling between branches, on forces from r²SCAN+rVV10", "program": "The DFT code, phono3py 4.13 and FourPhonon 1.3, with our own scripts for the force constants", "known_error": "In our test of r²SCAN near 300 K on 7 crystals with such strongly damped phonons, it was typically a factor of 1.4 from the measured value, and mostly too low. None of those was a metal or a magnet, or held hydrogen."}, "notes": ["The crystal is taken as perfectly ordered, and any mixing of its elements on one kind of site, as in a solid solution, would usually lower the conductivity, and greatly if their masses differ widely.", "The conductivity is a mean over directions, for the perfect lattice as it is at 0 K, whether or not that survives to this temperature.", "The force constants were fitted to the forces in 78 randomly displaced supercells, without the long-range forces of Born charges, which need a gap.", "The forces are those of the antiferromagnetic state that was calculated, at 0 K. Heat that the spins carry is left out, and so is their scattering of phonons. That scattering would lower the lattice's part, above all where the spins are disordered.", "The strongest bonds set the cubic forces' share, which says little of a loosely held atom.", "The carriers' medians are weighted by the heat that each mode carries, and that of the free path needn't be the product of the other two. These medians follow whichever modes still carry the heat, so more scattering can raise them.", "Branches are counted from the lowest at each wavevector.", "The phonons' mesh has 3,249 wavevectors, and a listed mode's share of the heat is that of all its equivalent wavevectors together. The modes nearest Γ also stand for the longer waves that the mesh misses, so their shares, and those of the lowest frequencies, depend on the mesh. The four-phonon rates are sampled at random, so the lifetime and share of a mode that is scattered mostly that way can be far off.", "Tunnelling between branches is in the conductivity, and is left out of the shares of the heat and of the medians.", "The heat capacity and the diffusivity too are the vibrations' alone.", "The supercells' electrons are smeared by 0.2 eV, which weakens any anomaly that comes from the Fermi surface.", "Wavevectors q are in the reciprocal axes of the conventional cell.", "The values leave out spin–orbit coupling.", "The remaining notes are on the crystal's structure and ground state.", "r²SCAN+rVV10 can give a metal moments that are too large, or that the real one lacks, and can choose the wrong order."], "caution": "Some of these results are doubtful; see the notes after them.", "structure": {"cell": {"a": 4.279, "c": 21.269}, "sites": [["Mn", "3a", 0, 0, 0], ["Sn", "3b", 0, 0, 0.5], ["Te", "6c", 0, 0, 0.2588]], "relaxed_in": "r²SCAN+rVV10", "starting_structure": "a calculated one from the Alexandria database"}, "values": {"conductivity_W_per_m_K": 1.7, "conductivity_by_axis_W_per_m_K": {"a": 1.6, "b": 1.6, "c": 1.9}, "isotopically_pure_conductivity_W_per_m_K": 1.7, "conductivity_in_100_nm_grains_W_per_m_K": 1.5, "conductivity_by_axis_within_one_100_nm_grain_W_per_m_K": {"a": 1.4, "b": 1.4, "c": 1.7}, "frequency_below_which_heat_is_carried_in_100_nm_grains_cm-1": {"50%": 52, "90%": 99}, "percent_of_heat_by_the_lowest_three_branches_in_100_nm_grains": 66, "lattice_thermal_diffusivity_mm2_per_s": 1.2, "isochoric_heat_capacity_MJ_per_m3_K": 1.45, "heat_carriers": {"median_free_path_nm": 6.9, "median_speed_km_per_s": 1.6, "median_lifetime_ps": 4.0, "percent_of_heat_capacity_that_carries_half_the_heat": 5.8}, "frequency_below_which_heat_is_carried_cm-1": {"50%": 50, "90%": 98}, "percent_of_heat_by_frequency_cm-1": {"0 to 20": 14, "20 to 40": 20, "40 to 60": 33, "60 to 80": 9, "80 to 100": 16, "100 to 120": 5, "over 120": 3}, "percent_of_heat_by_branch": {"1": 30, "2": 23, "3": 17, "4": 2, "5": 4, "6": 5, "7 to 12": 20}, "modes_that_carry_the_most_heat": [{"branch": 1, "at": "q = (0, 1/19, 1/3)", "equivalent_wavevectors": 6, "frequency_cm-1": 12, "speed_km_per_s": 1.8, "lifetime_ps": 80, "percent_of_heat": 1.9}, {"branch": 1, "at": "q = (1/19, 1/19, 0)", "equivalent_wavevectors": 6, "frequency_cm-1": 14, "speed_km_per_s": 1.7, "lifetime_ps": 98, "percent_of_heat": 1.7}, {"branch": 2, "at": "q = (1/19, 0, 1/3)", "equivalent_wavevectors": 6, "frequency_cm-1": 13, "speed_km_per_s": 1.8, "lifetime_ps": 59, "percent_of_heat": 1.4}, {"branch": 3, "at": "q = (1/19, 0, 0)", "equivalent_wavevectors": 6, "frequency_cm-1": 16, "speed_km_per_s": 3.6, "lifetime_ps": 14, "percent_of_heat": 1.3}, {"branch": 1, "at": "q = (1/19, 0, 1/3)", "equivalent_wavevectors": 6, "frequency_cm-1": 13, "speed_km_per_s": 2.0, "lifetime_ps": 42, "percent_of_heat": 1.2}, {"branch": 2, "at": "q = (1/19, 0, 0)", "equivalent_wavevectors": 6, "frequency_cm-1": 11, "speed_km_per_s": 2.5, "lifetime_ps": 22, "percent_of_heat": 1.0}, {"branch": 3, "at": "q = (0, 0, 1/3)", "equivalent_wavevectors": 2, "frequency_cm-1": 19, "speed_km_per_s": 3.5, "lifetime_ps": 25, "percent_of_heat": 1.0}, {"branch": 1, "at": "q = (1/19, 1/19, 2/3)", "equivalent_wavevectors": 12, "frequency_cm-1": 23, "speed_km_per_s": 1.6, "lifetime_ps": 35, "percent_of_heat": 0.9}], "heat_capacity_weighted_anharmonic_linewidth_percent_of_frequency": 4.1, "cubic_forces_at_classical_thermal_displacements_percent_of_harmonic": 28, "four_phonon_percent_of_heat_carrying_phonons_scattering": 19, "tunnelling_percent_of_conductivity": 11}, "ground_state": {"method": "r²SCAN+rVV10", "program": "dft", "energy_above_hull_meV_per_atom": 54, "magnetic_order": "antiferromagnetic"}, "notes_on_the_results": {"notes": ["In r²SCAN+rVV10 the crystal has no gap, or one of under 0.1 eV. Heat that electrons carry, which is most of a good metal's, is left out, and so is their scattering of phonons. In our test, InAs, InSb and black phosphorus, whose calculated gaps are under 0.1 eV, came within 13% of their measured conductivities. Cu, TiC and θ-TaN came within 15% of the lattice's part in published calculations that have that scattering, but W was 4 times as high. Al was about 2 to 3.5 times as high as published even without it. TiN, HfN, TaC and NbC, which were checked for their high values, were 4 to 9 times as high as published lattice parts.", "The conductivity would be 27% higher without four-phonon scattering, and unchanged in the relaxation-time approximation.", "Our own correction for the longest sound waves, which phono3py's mesh samples poorly, gives 4% of the conductivity.", "The grains' walls are taken to scatter every phonon. The conductivity in grains includes 0.19 W/(m K) of tunnelling, which was calculated again with the walls' scattering added to the modes' widths. The values by axis within one grain include tunnelling.", "Tunnelling isn't calculated again for the mean values without four-phonon scattering and with one isotope of each element, but is held at 0.19 W/(m K).", "By the fitted force constants, the lowest optical mode at Γ is 68 cm⁻¹, moving the atoms mostly perpendicular to c, with 70% of its kinetic energy on Sn and 30% on Te; and the lowest mode of the waves that double the cell, at q = (0, 1/2, 1), is 42 cm⁻¹, moving the atoms mostly perpendicular to c, with 46% of its kinetic energy on Sn, 40% on Te and 13% on Mn. A mode can be low because its atoms are heavy, so these shares needn't show which atom is held most loosely.", "At 300 K its phonons are strongly damped. Heat then also shifts their frequencies, which is left out, and can change the value by a third or more.", "A separate calculation of its harmonic spectrum, by frozen waves, found no imaginary mode at its own wavevectors.", "The remaining notes are on the crystal's structure and ground state.", "A non-collinear magnetic order, of which none was calculated, is likely to be lower."]}, "run_times": {"this_property": ["Drawing of randomly displaced supercells: 1 s on 4 vCPUs (Intel Xeon).", "r²SCAN+rVV10 single point, 82 runs (spin-polarised): from 22 s (32 atoms, 18 k-points) to 2.8 min (40 atoms, 24 k-points) on 16 vCPUs, summing to 99 min.", "phono3py and FourPhonon, phonon Boltzmann transport with three-phonon scattering and randomly sampled four-phonon processes, after a fit of force constants to given forces (4 atoms, 3,249 three-phonon q-points): 2.6 min on 16 vCPUs (AMD EPYC).", "Together these used 27 vCPU-hours."]}}